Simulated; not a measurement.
{"formula": "Nb6CP2", "space_group": "C2/m", "property": "plasma frequency and Fermi velocity", "method": {"name": "r²SCAN", "program": "The DFT code and BoltzTraP2 26.3.1", "known_error": "In our tests on 28 metals, its plasma frequencies missed the measured ones by 13% in the median and were mostly too high, most of all in the magnets Fe and FeSn, at 1.7 and 2.6 times the measured."}, "notes": ["BoltzTraP2 interpolated the bands from 1101 irreducible k-points. The sums over the Fermi surface are at 300 K, without spin–orbit coupling. The plasma frequency is Drude's, unscreened. All electrons are taken to have one mean free path λ, which isn't calculated. Correlations that make electrons heavier are left out."], "values": {"plasma_frequency_eV": 3.91, "rms_fermi_velocity_1e5_m_per_s": 4.66, "resistivity_times_mean_free_path_1e-16_ohm_m2": 16.1, "lowest_plasma_frequency_eV": 3.63, "highest_plasma_frequency_eV": 4.39, "resistivity_times_mean_free_path_along_best_axis_1e-16_ohm_m2": 13.5, "resistivity_times_mean_free_path_along_worst_axis_1e-16_ohm_m2": 19.2}, "structure": {"cell": {"a": 10.448, "b": 3.349, "c": 7.817, "beta": 91.39}, "sites": [["Nb", "4i", 0.0476, 0, 0.7274], ["Nb", "4i", 0.3524, 0, 0.5664], ["Nb", "4i", 0.3664, 0, 0.9496], ["C", "2a", 0, 0, 0], ["P", "4i", 0.2623, 0, 0.2481]], "relaxed_in": "r²SCAN", "starting_structure": "a calculated one from the Alexandria database"}, "ground_state": {"method": "r²SCAN", "program": "dft", "energy_above_hull_meV_per_atom": 14, "magnetic_order": "none"}, "notes_on_the_results": {"notes": ["The plasma frequency is 4.39 eV at 25° from the normal to the ab plane, 3.66 along b and 3.63 at 11° from [10−1], with a root mean square of 3.91. On their own k-mesh, these sums have 0.41 states per eV and atom at the Fermi level.", "The resistivity times λ is 13.5 × 10⁻¹⁶ Ω m² at 23° from the normal to the ab plane, 16.7 along b and 19.2 at 13° from [10−1], with a harmonic mean of 16.1."]}, "run_times": {"this_property": ["r²SCAN single point with band energies, 5 runs (9 atoms, 324 k-points): from 9 s (bands at 157 k-points) to 17 s (bands at 1,101 k-points) on 16 vCPUs (AMD EPYC), summing to 61 s.", "BoltzTraP2, band interpolation and Boltzmann transport, 3 runs (9 atoms): from 4 s (6 bands, 157 irreducible k-points) to 7 s (6 bands, 1,101 irreducible k-points) on 4 vCPUs (AMD EPYC), summing to 15 s.", "Together these used 17 vCPU-minutes."]}}